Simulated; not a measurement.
{"formula": "La2GaSi", "space_group": "P2_1/m", "property": "orbital make-up of the electronic states", "method": {"name": "r²SCAN, with Löwdin's projections of the states", "program": "our DFT code", "known_error": "In our tests on 61 crystals, our DFT code and VASP agreed within 0.05 eV on a centre and 1 point on a share nine times in ten, but another choice of orbitals often changes a share by 10 to 60% of itself, and typically moves a centre by 0.1 eV, or by 0.3 for an early metal's d and 0.7 for a metal's p."}, "notes": ["Our DFT code projects the states on free atoms' orbitals, made orthogonal by Löwdin's method, and our own script averages over energy, so counts and shares are approximate.", "A shell's centre is the mean energy of the middle 80% of its filled states, over all its element's atoms, and its marks are the means around their 10% and 90% points. Its count includes its share of the bonds, so a formally empty shell has one too.", "Energies are from the Fermi level, and states are counted down to −12 eV, or −17 for La 5d, Ga 4s, Ga 4p and Si 3p. A shell may have gaps between its marks, so its centre is a mean and needn't be a level. Weight in a distant band can pull a mark far out, and the centre too.", "Densities of states are of both spins, and are converged to about 5%, except beside narrow peaks and in dips. Those at the Fermi level are averaged over about 0.1 eV, so beside a steep edge they take in its tail.", "The rest of the states lies in shells that aren't named, such as most elements' outer s, or in no orbital, as between the atoms. Most metals' empty p shells aren't projected on, so their neighbours' counts and shares take in part of that weight.", "The d shell of La is wide enough to take in part of the neighbours' states, so its weight in the filled states and at the Fermi level can be too high.", "The f shell of La is empty in the free atom, so its count is mixed in from other states, and its weight in the filled states and at the Fermi level depends much on the projection.", "The remaining notes are on the crystal's structure and ground state.", "r²SCAN can give a metal moments that are too large, or that the real one lacks, and can choose the wrong order."], "values": {"filled_shells": {"La 5d": {"electrons_per_atom": 2.1, "centre_eV": -1.65, "lower_mark_eV": -5.9, "upper_mark_eV": -0.3}, "La 4f": {"electrons_per_atom": 0.1, "centre_eV": -1.33, "lower_mark_eV": -4.3, "upper_mark_eV": -0.3}, "Ga 4s": {"electrons_per_atom": 1.1, "centre_eV": -6.08, "lower_mark_eV": -8.5, "upper_mark_eV": -3.0}, "Ga 4p": {"electrons_per_atom": 2.2, "centre_eV": -1.9, "lower_mark_eV": -6.3, "upper_mark_eV": -0.5}, "Si 3p": {"electrons_per_atom": 2.9, "centre_eV": -2.15, "lower_mark_eV": -5.1, "upper_mark_eV": -0.9}}, "states_at_the_fermi_level_per_eV_per_atom": 0.4, "mean_states_per_eV_per_atom_in_ranges_from_the_fermi_level": {"−1.5 to 0 eV": 0.79, "−0.3 to 0 eV": 0.52, "0 to 0.3 eV": 0.53, "0 to 1.5 eV": 0.71}, "shares_at_the_fermi_level_percent": {"La 5d": 71, "Ga 4p": 10, "La 4f": 6, "Si 3p": 6, "the rest": 7}, "states_at_the_fermi_level_per_eV_per_atom_of_its_element": {"La 5d": 0.58, "La 4f": 0.05, "Ga 4s": 0.006, "Ga 4p": 0.16, "Si 3p": 0.09}}, "structure": {"cell": {"a": 6.175, "b": 4.139, "c": 8.925, "beta": 108.34}, "sites": [["La", "2e", 0.2073, 0.25, 0.4286], ["La", "2e", 0.7175, 0.25, 0.929], ["Ga", "2e", 0.6467, 0.25, 0.2815], ["Si", "2e", 0.1533, 0.25, 0.7849]], "relaxed_in": "r²SCAN", "starting_structure": "a calculated one from the Alexandria database"}, "ground_state": {"method": "r²SCAN", "program": "our DFT code", "energy_above_hull_meV_per_atom": 0, "magnetic_order": "antiferromagnetic"}, "notes_on_the_results": {"notes": ["Within 1.5 eV of the Fermi level the density of states, per eV and atom and averaged over about 0.1 eV, is highest (1.10) at −0.75 eV. It stays above half of that from −2.63 to −0.18 eV, which reaches beyond those 1.5 eV. Within 1.5 eV of the Fermi level it is lowest (0.40) at +0.05 eV."]}, "run_times": {"this_property": ["Our DFT code, r²SCAN single point with density of states, 2 runs (16 atoms, 162 k-points, 704-point k-mesh for the density of states, spin-polarised): 3.2 to 5.6 min each on 16 vCPUs (AMD EPYC)."]}}